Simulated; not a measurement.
{"formula": "Ca2Au3Bi", "space_group": "Pmm2", "property": "plasma frequency and Fermi velocity", "method": {"name": "r²SCAN", "program": "The DFT code and BoltzTraP2 26.3.1", "known_error": "In our tests on 28 metals, its plasma frequencies missed the measured ones by 13% in the median and were mostly too high, most of all in the magnets Fe and FeSn, at 1.7 and 2.6 times the measured."}, "notes": ["BoltzTraP2 interpolated the bands from 1620 irreducible k-points. The sums over the Fermi surface are at 300 K, without spin–orbit coupling. The plasma frequency is Drude's, unscreened. All electrons are taken to have one mean free path λ, which isn't calculated. Correlations that make electrons heavier are left out."], "values": {"plasma_frequency_eV": 4.93, "rms_fermi_velocity_1e5_m_per_s": 8.29, "resistivity_times_mean_free_path_1e-16_ohm_m2": 18.1, "lowest_plasma_frequency_eV": 4.34, "highest_plasma_frequency_eV": 5.84, "resistivity_times_mean_free_path_along_best_axis_1e-16_ohm_m2": 15.4, "resistivity_times_mean_free_path_along_worst_axis_1e-16_ohm_m2": 23.8}, "structure": {"cell": {"a": 3.585, "b": 4.674, "c": 8.681}, "sites": [["Ca", "1a", 0, 0, 0], ["Ca", "1b", 0, 0.5, 0.4378], ["Au", "1c", 0.5, 0, 0.297], ["Au", "1c", 0.5, 0, 0.6099], ["Au", "1d", 0.5, 0.5, 0.1316], ["Bi", "1d", 0.5, 0.5, 0.795]], "relaxed_in": "r²SCAN", "starting_structure": "a calculated one from the Alexandria database"}, "ground_state": {"method": "r²SCAN", "program": "dft", "energy_above_hull_meV_per_atom": 58, "magnetic_order": "none"}, "notes_on_the_results": {"notes": ["The plasma frequency is 5.84 eV along a, 4.45 along b and 4.34 along c, with a root mean square of 4.93. On their own k-mesh, these sums have 0.33 states per eV and atom at the Fermi level.", "The resistivity times λ is 15.4 × 10⁻¹⁶ Ω m² along a, 17.1 along b and 23.8 along c, with a harmonic mean of 18.1."]}, "run_times": {"this_property": ["r²SCAN single point with band energies (6 atoms, 288 k-points, bands at 100 k-points): 27 s on 4 vCPUs (AMD EPYC).", "r²SCAN single point with band energies, 6 runs (6 atoms, 288 k-points): from 11 s (bands at 320 k-points) to 28 s (bands at 1,620 k-points) on 16 vCPUs (AMD EPYC), summing to 1.8 min.", "BoltzTraP2, band interpolation and Boltzmann transport, 4 runs (6 atoms, 4 bands): from 9 s (100 irreducible k-points) to 25 s (1,620 irreducible k-points) on 4 vCPUs (AMD EPYC), summing to 54 s.", "Together these used 33 vCPU-minutes."]}}